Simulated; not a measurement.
{"material": "amorphous SiO₂/largely crystalline HfO₂ with an oxide layer of 75% Ti and 25% Li", "family": "dipole layers between amorphous silica and largely crystalline hafnia", "design": {"dopant": "Li", "codopant": "Ti", "share": 75}, "added_cations_1e14_per_cm2": {"Li": 1.81, "Ti": 5.44}, "method": "Learned potentials made this structure. NEP89 quenched the two films, and PET-MAD relaxed them, and then, with every mass set to 25 u, melted the middle of the stack at 5000 K, held it at 3200 K for 4.5 ps, cooled it to 1400 K in 9 ps and then to 100 K, and relaxed it. r²SCAN at 500 eV (PAW, Γ point, dipole correction) then relaxed it for up to 12 steps, towards 0.12 eV/Å. Atoms tagged 0 stayed where the potentials put them, and those tagged 2 moved as one body. The undoped stacks' and crystalline oxides' values were calculated beforehand in the DFT code, with the same PAW files. A threshold shift is the vacuum step of a blank, which is the same stack with a layer of HfO₂, less this stack's.", "check_against_measurements": "This method missed its check: for six elements, differences between mean shifts were 0.32 V off, where 0.25 was allowed and predicting no change gives 0.44. That supports a large change's direction, and not its size. The other quantities are unchecked. No measured shift was compared for Li. Measured with Ti alone, in other stacks: about +0.25 V for 1 nm of its oxide (Maeng et al., Applied Physics Letters 96, 082905, 2010).", "limits": "There is no silicon channel, gate metal or fixed charge, and the layer was put at the interface by hand. The potentials have no explicit long-range electrostatics. PET-MAD's energies favour large dipoles more than r²SCAN's do, so it probably exaggerates differences between layers. The slab's free faces can set its gap. The melt's height is fixed by an assumed volume for each oxide, which the added thickness mostly repeats.", "note": "This is one small glass. Its step scatters from glass to glass by 0.6 to 1.2 V, depending on the layer, so only the mean of many is a prediction. A state's shares are as the DFT code divides it among the atoms, and another division would give other shares.", "zero_of_the_shifts": "The blank only adds HfO₂ to HfO₂, which should shift nothing, yet its vacuum step lies 0.26 ± 0.05 V from that of the stack with no layer, for an unknown cause. So the zero of these shifts is unsure by about that much, and those from the blank were mostly more negative than the measured ones.", "threshold_shift_of_all_cells_V": {"mean": -0.454, "standard_error": 0.077, "cells": 128, "mean_from_the_stack_with_no_layer": -0.189}, "r2SCAN": {"vacuum_step_hafnia_less_silica_eV": -1.811, "slab_gap_eV": 2.03, "highest_filled_state_shares": {"O": 0.93, "Si": 0.05, "Hf": 0.0, "Ti": 0.01, "Li": 0.01}, "lowest_empty_state_shares": {"O": 0.2, "Si": 0.0, "Hf": 0.05, "Ti": 0.75, "Li": 0.0}, "threshold_shift_V": 0.185, "largest_force_left_eV_per_angstrom": 0.119, "dopants": {"Li": {"effective_coordination_number": 2.56, "oxygen_bond_angstrom": 1.925, "share_of_its_oxygens_on_Si": 1.0, "share_of_its_oxygens_on_Hf": 0.0}, "Ti": {"effective_coordination_number": 4.23, "oxygen_bond_angstrom": 1.871, "share_of_its_oxygens_on_Si": 0.33, "share_of_its_oxygens_on_Hf": 0.52}}, "Si_O_Si_bridges": 43, "oxygens_on_one_Si": 10, "O_O_bonds": 0}, "structure_from_the_learned_potentials": {"cell_angstrom": [10.5, 10.5, 29.0], "elements": "O Si O O O O O O O O O O O Si Si Si O O Si Si O O O O Si Si O Si Si O Si O Si O O O O Si O Si Si O O O Si O O O O O Si O O O O O O O Si O Si O Si O O Si Si Si Si O O O O Hf O O O Hf O O O Hf O O Hf O O Hf Hf O O Hf O O O O Hf O O O O Hf Hf O Hf O Hf Hf O Hf O O O Hf O O Hf O O Hf O O O Hf Hf O Hf O O O O Hf Hf O O Hf O O O O O Hf O O Ti O O Ti O O O O O Ti Li O O Li Ti Ti O O Ti O O", "tags": "100110001110111100110010000011100110110001111101011010011110000111001100121121222111221122211111122121222221211212221121221121112212211221112221111111111111111111111", "positions_angstrom": [[7.472, 8.908, 12.311], [8.002, 7.991, 6.309], [7.133, 3.147, 7.68], [8.074, 6.391, 9.634], [0.488, 4.392, 9.75], [8.863, 3.274, 5.772], [6.727, 7.056, 5.922], [1.797, 2.548, 8.759], [9.168, 6.493, 14.656], [1.626, 3.09, 13.022], [1.132, 6.855, 10.551], [3.029, 1.208, 6.845], [2.431, 7.519, 12.828], [7.174, 2.22, 11.704], [9.938, 1.487, 12.198], [1.185, 2.379, 14.415], [7.755, 9.486, 5.647], [6.931, 1.698, 5.423], [1.586, 4.657, 12.674], [6.243, 9.921, 12.597], [6.109, 5.636, 8.055], [7.339, 0.576, 7.783], [8.713, 2.526, 12.039], [2.779, 5.827, 8.66], [5.842, 5.8, 6.468], [6.678, 1.872, 8.55], [9.803, 2.257, 8.228], [6.895, 0.259, 6.224], [4.84, 8.209, 11.026], [2.484, 5.218, 13.916], [9.287, 6.202, 13.053], [10.271, 7.116, 8.44], [10.006, 3.238, 6.909], [2.028, 9.781, 17.854], [7.045, 1.998, 10.093], [5.298, 10.439, 6.227], [5.935, 5.325, 10.76], [6.324, 5.018, 12.337], [10.113, 4.796, 7.355], [2.876, 5.554, 7.061], [8.895, 7.682, 9.098], [9.512, 10.452, 12.13], [10.351, 1.63, 13.815], [5.217, 9.771, 11.325], [9.003, 8.982, 11.784], [0.285, 1.894, 10.84], [8.03, 8.326, 7.893], [2.444, 4.859, 11.301], [1.516, 6.285, 6.476], [6.32, 3.41, 12.301], [1.958, 8.048, 11.342], [4.183, 9.732, 8.392], [7.299, 8.481, 16.197], [0.881, 2.665, 6.26], [4.234, 6.1, 6.337], [9.047, 8.837, 10.169], [6.74, 0.934, 12.53], [3.373, 8.02, 10.442], [1.73, 5.486, 9.954], [3.01, 3.944, 6.867], [10.464, 6.344, 7.016], [6.355, 4.455, 5.652], [4.367, 0.51, 7.43], [9.677, 7.65, 12.409], [1.402, 9.486, 11.097], [6.467, 6.2, 9.542], [2.219, 2.569, 7.179], [7.271, 3.165, 6.067], [0.375, 2.764, 9.484], [5.834, 7.696, 9.798], [9.401, 7.14, 6.01], [5.075, 1.674, 8.333], [9.208, 9.768, 17.732], [9.192, 10.117, 23.149], [5.628, 7.33, 18.039], [0.406, 9.984, 19.717], [5.692, 8.653, 21.756], [9.227, 5.798, 19.405], [2.192, 0.876, 21.569], [2.193, 3.402, 21.758], [7.443, 0.91, 23.525], [7.382, 8.484, 18.307], [5.032, 7.527, 12.451], [3.975, 3.763, 16.055], [7.441, 7.535, 22.046], [3.94, 6.161, 23.517], [3.958, 7.256, 19.931], [4.123, 3.334, 18.07], [2.193, 10.118, 23.15], [3.943, 8.969, 23.577], [9.19, 0.871, 21.566], [5.695, 0.656, 19.46], [7.465, 2.023, 19.932], [9.148, 4.388, 17.745], [2.369, 1.307, 14.761], [7.44, 7.223, 19.916], [7.428, 3.302, 18.325], [3.942, 0.911, 23.521], [2.192, 8.651, 21.758], [3.937, 9.97, 19.563], [5.693, 6.127, 21.564], [2.194, 5.823, 19.45], [3.942, 2.286, 22.05], [9.192, 3.396, 21.761], [5.692, 4.87, 23.146], [7.439, 3.721, 23.576], [3.941, 7.537, 22.047], [0.33, 3.239, 17.758], [7.441, 8.969, 23.572], [3.941, 8.548, 18.127], [3.921, 2.01, 19.9], [0.444, 3.718, 23.576], [5.746, 2.031, 17.994], [5.693, 10.12, 23.149], [9.194, 8.648, 21.758], [0.44, 6.159, 23.526], [9.218, 0.628, 19.436], [3.931, 4.725, 19.575], [9.196, 6.12, 21.565], [2.195, 0.667, 19.458], [2.186, 6.125, 21.567], [3.943, 3.72, 23.575], [0.445, 4.68, 19.442], [0.484, 8.442, 18.252], [0.442, 7.531, 22.051], [7.843, 5.607, 12.589], [5.674, 5.901, 19.464], [2.261, 7.288, 18.077], [0.443, 8.968, 23.577], [7.442, 6.162, 23.517], [3.993, 9.872, 16.284], [2.192, 4.869, 23.149], [7.441, 2.283, 22.051], [0.39, 7.193, 19.884], [0.451, 1.096, 16.511], [0.443, 2.283, 22.05], [5.692, 3.403, 21.755], [7.512, 4.719, 19.756], [5.826, 9.81, 17.866], [0.534, 2.035, 19.557], [5.695, 0.877, 21.568], [9.192, 4.868, 23.149], [0.44, 0.908, 23.521], [8.982, 1.915, 17.821], [9.254, 0.424, 16.148], [5.686, 9.702, 14.101], [2.719, 1.748, 17.678], [9.238, 7.885, 15.781], [0.05, 5.207, 12.742], [9.08, 7.228, 17.885], [5.834, 4.532, 17.906], [3.676, 6.554, 15.559], [9.383, 9.584, 15.008], [6.135, 9.919, 15.844], [5.886, 9.101, 8.565], [0.427, 7.989, 16.296], [7.363, 0.725, 15.884], [2.764, 9.821, 9.705], [3.863, 6.637, 13.684], [2.746, 4.948, 15.813], [7.504, 10.005, 19.693], [2.173, 4.521, 17.69], [2.491, 0.464, 16.343], [1.012, 3.504, 15.635], [5.195, 5.34, 13.436]]}, "structure_after_r2SCAN": {"cell_angstrom": [10.5, 10.5, 29.0], "elements": "O Si O O O O O O O O O O O Si Si Si O O Si Si O O O O Si Si O Si Si O Si O Si O O O O Si O Si Si O O O Si O O O O O Si O O O O O O O Si O Si O Si O O Si Si Si Si O O O O Hf O O O Hf O O O Hf O O Hf O O Hf Hf O O Hf O O O O Hf O O O O Hf Hf O Hf O Hf Hf O Hf O O O Hf O O Hf O O Hf O O O Hf Hf O Hf O O O O Hf Hf O O Hf O O O O O Hf O O Ti O O Ti O O O O O Ti Li O O Li Ti Ti O O Ti O O", "tags": "100110001110111100110010000011100110110001111101011010011110000111001100121121222111221122211111122121222221211212221121221121112212211221112221111111111111111111111", "positions_angstrom": [[7.563, 8.808, 12.232], [8.002, 7.991, 6.309], [7.133, 3.147, 7.68], [8.091, 6.393, 9.646], [0.498, 4.374, 9.767], [8.863, 3.274, 5.772], [6.727, 7.056, 5.922], [1.797, 2.548, 8.759], [9.39, 6.243, 14.575], [1.82, 2.974, 12.894], [1.172, 6.812, 10.573], [3.029, 1.208, 6.845], [2.499, 7.478, 12.817], [7.262, 2.16, 11.694], [10.026, 1.396, 12.173], [1.456, 2.207, 14.272], [7.755, 9.486, 5.647], [6.931, 1.698, 5.423], [1.736, 4.547, 12.585], [6.351, 9.84, 12.5], [6.109, 5.636, 8.055], [7.339, 0.576, 7.783], [8.795, 2.438, 12.092], [2.779, 5.827, 8.66], [5.842, 5.8, 6.468], [6.678, 1.872, 8.55], [9.803, 2.257, 8.228], [6.895, 0.259, 6.224], [4.86, 8.202, 10.956], [2.627, 5.127, 13.824], [9.428, 6.051, 12.957], [10.271, 7.116, 8.44], [10.006, 3.238, 6.909], [2.372, 9.569, 17.631], [7.113, 1.991, 10.081], [5.298, 10.439, 6.227], [6.0, 5.268, 10.737], [6.433, 4.947, 12.289], [10.113, 4.796, 7.355], [2.876, 5.554, 7.061], [8.895, 7.682, 9.098], [9.57, 10.376, 12.151], [10.553, 1.51, 13.767], [5.304, 9.742, 11.248], [9.11, 8.9, 11.763], [0.318, 1.839, 10.805], [8.03, 8.326, 7.893], [2.565, 4.81, 11.215], [1.516, 6.285, 6.476], [6.404, 3.342, 12.297], [1.988, 8.015, 11.347], [4.183, 9.732, 8.392], [7.652, 8.326, 15.97], [0.881, 2.665, 6.26], [4.234, 6.1, 6.337], [9.131, 8.835, 10.149], [6.831, 0.854, 12.479], [3.379, 8.034, 10.417], [1.755, 5.458, 9.938], [3.01, 3.944, 6.867], [10.464, 6.344, 7.016], [6.355, 4.455, 5.652], [4.367, 0.51, 7.43], [9.756, 7.542, 12.373], [1.396, 9.442, 11.142], [6.491, 6.178, 9.528], [2.219, 2.569, 7.179], [7.271, 3.165, 6.067], [0.374, 2.752, 9.472], [5.832, 7.662, 9.74], [9.401, 7.14, 6.01], [5.075, 1.674, 8.333], [9.572, 9.583, 17.487], [9.563, 9.887, 22.909], [5.987, 7.143, 17.804], [0.761, 9.771, 19.495], [6.063, 8.423, 21.515], [9.573, 5.595, 19.17], [2.563, 0.646, 21.329], [2.564, 3.171, 21.517], [7.814, 0.68, 23.284], [7.739, 8.289, 18.076], [5.091, 7.512, 12.372], [4.283, 3.608, 15.839], [7.812, 7.304, 21.805], [4.312, 5.931, 23.276], [4.326, 7.035, 19.699], [4.491, 3.131, 17.829], [2.564, 9.888, 22.91], [4.314, 8.739, 23.336], [9.561, 0.64, 21.326], [6.053, 0.459, 19.22], [7.832, 1.818, 19.683], [9.502, 4.216, 17.525], [2.66, 1.14, 14.543], [7.801, 7.011, 19.679], [7.788, 3.11, 18.082], [4.314, 0.681, 23.28], [2.564, 8.421, 21.518], [4.301, 9.756, 19.31], [6.064, 5.897, 21.324], [2.552, 5.614, 19.232], [4.313, 2.056, 21.81], [9.563, 3.166, 21.52], [6.064, 4.64, 22.906], [7.81, 3.49, 23.335], [4.312, 7.307, 21.807], [0.67, 3.049, 17.58], [7.812, 8.738, 23.332], [4.28, 8.34, 17.858], [4.294, 1.795, 19.669], [0.815, 3.488, 23.335], [6.106, 1.829, 17.75], [6.064, 9.889, 22.909], [9.565, 8.418, 21.517], [0.811, 5.929, 23.285], [9.584, 0.418, 19.186], [4.294, 4.514, 19.34], [9.567, 5.89, 21.324], [2.564, 0.446, 19.22], [2.558, 5.895, 21.326], [4.314, 3.49, 23.335], [0.789, 4.466, 19.242], [0.839, 8.237, 18.028], [0.813, 7.301, 21.81], [7.971, 5.49, 12.515], [6.032, 5.7, 19.219], [2.608, 7.088, 17.881], [0.814, 8.737, 23.337], [7.813, 5.932, 23.276], [4.313, 9.668, 16.11], [2.563, 4.639, 22.908], [7.812, 2.053, 21.81], [0.74, 6.974, 19.657], [0.841, 0.861, 16.338], [0.814, 2.052, 21.809], [6.063, 3.173, 21.515], [7.864, 4.506, 19.524], [6.192, 9.632, 17.638], [0.904, 1.819, 19.342], [6.066, 0.647, 21.328], [9.564, 4.638, 22.909], [0.811, 0.678, 23.281], [9.36, 1.733, 17.584], [9.634, 0.26, 15.887], [5.823, 9.585, 14.004], [3.104, 1.533, 17.455], [9.586, 7.702, 15.595], [0.192, 5.065, 12.629], [9.428, 7.048, 17.667], [6.191, 4.336, 17.671], [3.873, 6.444, 15.478], [9.77, 9.388, 14.795], [6.501, 9.777, 15.667], [5.894, 9.076, 8.504], [0.788, 7.754, 16.079], [7.743, 0.564, 15.648], [2.736, 9.782, 9.684], [3.971, 6.604, 13.594], [3.031, 4.789, 15.676], [7.873, 9.796, 19.462], [2.512, 4.315, 17.515], [2.819, 0.262, 16.116], [1.313, 3.31, 15.507], [5.323, 5.325, 13.385]]}, "run_times": ["melt and quench of 2 cells with the learned potential PET-MAD, 64 runs (165 atoms): 2,270 to 5,485 s each on 4 vCPUs (AMD EPYC, Intel Xeon).", "r²SCAN relaxation, 128 runs (165 atoms): 124 to 843 s each on 16 vCPUs (AMD EPYC, Intel Xeon).", "HSE06 single point, 4 runs (165 atoms): 485 to 1,230 s each on 16 vCPUs (AMD EPYC, Intel Xeon)."]}